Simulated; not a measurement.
{"formula": "Cu8Ge3", "space_group": "C2/m", "property": "plasma frequency and Fermi velocity", "method": {"name": "r²SCAN", "program": "The DFT code and BoltzTraP2 26.3.1", "known_error": "In our tests on 28 metals, its plasma frequencies missed the measured ones by 13% in the median and were mostly too high, most of all in the magnets Fe and FeSn, at 1.7 and 2.6 times the measured."}, "notes": ["BoltzTraP2 interpolated the bands from 10386 irreducible k-points. The sums over the Fermi surface are at 300 K, without spin–orbit coupling. The plasma frequency is Drude's, unscreened. All electrons are taken to have one mean free path λ, which isn't calculated. Correlations that make electrons heavier are left out."], "structure": {"cell": {"a": 8.15, "b": 3.669, "c": 9.516, "beta": 103.62}, "sites": [["Cu", "4i", 0.1742, 0, 0.2702], ["Cu", "4i", 0.2762, 0, 0.9112], ["Cu", "4i", 0.365, 0, 0.5466], ["Cu", "4i", 0.4511, 0, 0.1804], ["Ge", "2a", 0, 0, 0], ["Ge", "4i", 0.103, 0, 0.6457]], "relaxed_in": "r²SCAN", "starting_structure": "a calculated one from the Alexandria database"}, "values": {"plasma_frequency_eV": 6.43, "rms_fermi_velocity_1e5_m_per_s": 8.04, "resistivity_times_mean_free_path_1e-16_ohm_m2": 10.4, "lowest_plasma_frequency_eV": 5.54, "highest_plasma_frequency_eV": 6.97, "resistivity_times_mean_free_path_along_best_axis_1e-16_ohm_m2": 8.85, "resistivity_times_mean_free_path_along_worst_axis_1e-16_ohm_m2": 13.7}, "ground_state": {"method": "r²SCAN", "program": "dft", "energy_above_hull_meV_per_atom": 62, "magnetic_order": "none"}, "notes_on_the_results": {"notes": ["The plasma frequency is 6.97 eV at 13° from the normal to the ab plane, 6.71 along b and 5.54 at 13° from a, with a root mean square of 6.43. On their own k-mesh, these sums have 0.31 states per eV and atom at the Fermi level.", "The resistivity times λ is 8.85 × 10⁻¹⁶ Ω m² at 17° from the normal to the ab plane, 9.71 along b and 13.7 at 17° from a, with a harmonic mean of 10.4."]}, "run_times": {"this_property": ["r²SCAN single point with band energies, 25 runs (11 atoms, 384 k-points): from 14 s (bands at 148 k-points) to 79 s (bands at 727 k-points) on 16 vCPUs (AMD EPYC), summing to 15 min.", "BoltzTraP2, band interpolation and Boltzmann transport, 3 runs (11 atoms): from 12 s (6 bands, 148 irreducible k-points) to 15 s (7 bands, 1,130 irreducible k-points) on 4 vCPUs (Intel Xeon), summing to 39 s.", "BoltzTraP2, band interpolation and Boltzmann transport, 2 runs (11 atoms, 7 bands): 45 s (3,634 irreducible k-points) and 4.9 min (10,386 irreducible k-points) on 32 vCPUs (AMD EPYC).", "Together these used 7.0 vCPU-hours."]}}